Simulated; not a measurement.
{"formula": "BaZn2As2", "space_group": "Pnma", "property": "relaxed structure and formation energy", "method": {"name": "r²SCAN", "program": "dft", "known_error": "On compounds other than oxides and halides in our tests, it missed measured formation enthalpies by 0.06 eV per atom and volumes by 1.6% on average. Its competing phases and elements may have used any of our builds. Put on one zero, their energies agreed within 0.13 meV per atom in nine of ten, but about one magnetic run in fifty ended in another state."}, "notes": ["A learned potential took the relaxation's first steps, and DFT finished it. No distortion of lower symmetry was looked for, except any that an order of spins or orbitals brings, so the crystal may be unstable against one.", "The hull is built from a list of measured and predicted phases of these elements, in the same method. Most of those were relaxed by a learned potential and then loosely by DFT, which in a few left the potential's cell as it was.", "A label such as Zn1 counts that element's sites, in the structure's order.", "The formation energy is relative to bcc Ba, hcp Zn and black As (not its usual form)."], "caution": "Some of these results are doubtful; see the notes after them.", "values": {"formation_energy_eV_per_atom": -0.84, "energy_above_hull_meV_per_atom": 0, "cohesive_energy_eV_per_atom": 2.98, "band_gap_eV": 0.54, "gap_is_direct": true, "least_direct_gap_eV": 0.54, "density_g_per_cm3": 5.99, "volume_Å3_per_atom": 23.16, "magnetic_order": "none", "dimensions_of_bonding": 3, "is_polar": false, "nearest_neighbours_Å": {"Zn–As": 2.5, "Ba–As": 3.28}, "neighbours": {"Ba": "7 As at 3.28 to 3.60 Å and 3 Zn (1 at 3.35 and 2 at 3.58 Å) [2 more As at 4.24 to 4.31 Å]", "Zn1": "4 As (2 at 2.50, 1 at 2.53 and 1 at 2.62 Å) [ZnAs₄, with angles of 95, 115 and 116°]", "Zn2": "4 As (1 at 2.52, 2 at 2.55 and 1 at 2.58 Å) and 2 Zn at 3.11 Å [ZnAs₄ tetrahedron, angles 106 to 115°]", "As1": "4 Zn (2 at 2.50, 1 at 2.52 and 1 at 2.62 Å) and 3 Ba (1 at 3.28 and 2 at 3.30 Å)", "As2": "4 Zn (1 at 2.53, 2 at 2.55 and 1 at 2.58 Å) and 4 Ba (2 at 3.48 and 2 at 3.60 Å)"}, "lowest_mixture_of_other_formulas": [{"formula": "Ba2Zn2As3", "space_group": "C2/m", "share_of_atoms": 0.688, "formation_energy_eV_per_atom": -0.957, "structure_is_by_analogy": true}, {"formula": "Zn3As2", "space_group": "I4_1/acd", "share_of_atoms": 0.263, "formation_energy_eV_per_atom": -0.221, "structure_is_from": "the Materials Project"}, {"formula": "BaZn13", "space_group": "Fm-3c", "share_of_atoms": 0.049, "formation_energy_eV_per_atom": -0.216, "structure_is_from": "the Materials Project"}], "energy_above_that_mixture_meV_per_atom": -113}, "measured": ["Measured at an unlisted temperature: a = 10.010 Å, b = 4.246 Å and c = 10.910 Å (Zeitschrift für Naturforschung B 33, 151, 1978; COD 7221354). The relaxed volume is 0.1% smaller. In the measured cell, the relaxed fractional coordinates put every atom within 0.03 Å of its measured place.", "Measured on BaZn2As2 (tetragonal ThCr2Si2-type (beta), I4/mmm): band gap 0.23 eV (ceramic, four-probe dc conductivity).", "Measured: volume 23.19 Å³/atom (diffraction)."], "structure": {"cell": {"a": 10.032, "b": 4.246, "c": 10.874}, "sites": [["Ba", "4c", 0.247, 0.25, 0.3262], ["Zn", "4c", 0.048, 0.25, 0.6172], ["Zn", "4c", 0.099, 0.25, 0.0505], ["As", "4c", 0.3504, 0.25, 0.0399], ["As", "4c", 0.4788, 0.25, 0.6595]], "relaxed_in": "r²SCAN", "before_relaxation": {"source": "a measured one from the Crystallography Open Database", "space_group": "Pnma", "cell": {"a": 10.01, "b": 4.246, "c": 10.91}, "sites": [["Ba", "4c", 0.2465, 0.25, 0.3248], ["Zn", "4c", 0.0498, 0.25, 0.6154], ["Zn", "4c", 0.0964, 0.25, 0.05], ["As", "4c", 0.348, 0.25, 0.0386], ["As", "4c", 0.4792, 0.25, 0.6618]]}}, "notes_on_the_results": {"notes": ["With a gap as narrow as this crystal's, r²SCAN can put the wrong valley lowest, as it does in Ge.", "Through its 7 As, Ba shares faces with 2 Ba and 1 Zn, edges with 2 Ba and 8 Zn, and corners with 8 Ba and 9 Zn. Through its 4 As, Zn1 shares edges with 5 Ba and 2 Zn, and corners with 3 Ba and 8 Zn (Zn–As–Zn 113 to 142°). Through its 4 As, Zn2 shares a face with 1 Ba, edges with 3 Ba and 2 Zn, and corners with 6 Ba and 8 Zn (Zn–As–Zn 112 to 142°).", "Learned potentials relaxed some other structures of this formula and put them higher, and DFT didn't calculate them, so one may still be lower. The nearest are in space groups I4/mmm and P-3m1, and are estimated to lie about 30 and 40 meV per atom higher.", "The relaxed crystal is itself among the listed phases, one from the Materials Project, and the Materials Project or the COD lists a sample in its space group.", "No moments survive from a start with parallel spins.", "The band gap is direct, at Γ.", "At its size, the gap in r²SCAN is typically 20 to 40% too narrow, by our tests, and can be under half the real one."]}, "run_times": {"relaxation_and_ground_state": ["r²SCAN single point, 3 runs (20 atoms): from 23 s (84 k-points) to 40 s (96 k-points) on 4 vCPUs (Intel Xeon), summing to 97 s.", "r²SCAN relaxation (20 atoms, 40 k-points, 5 steps): 40 s on 16 vCPUs (Intel Xeon).", "r²SCAN single point with band energies, 3 runs (20 atoms, 60 k-points): from 28 s (bands at 6 k-points) to 77 s (bands at 72 k-points) on 4 vCPUs, summing to 2.6 min.", "Together these used 28 vCPU-minutes."]}}